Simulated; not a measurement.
{"formula": "BaGaF5", "space_group": "P2_12_12_1", "property": "point defect", "of": {"defect": "Zn on Ga's site"}, "method": {"name": "r²SCAN supercell at one k-point, searched from several starting structures in PBEsol, corrected for its size, and set against HSE06's band edges", "program": "VASP 6.6.1, with our DFT code for the band edges and the permittivity, and pydefect 0.10.1 for the correction", "known_error": "Twenty-four acceptors' levels were 0.26 eV from measured ones on average, and mostly too deep, and localised holes were up to 0.8 eV too deep; formation energies were 0.5 eV off for Schottky and Frenkel pairs, nearly all in halides, and a like calculation of neutral oxygen vacancies was 0.8 eV off."}, "notes": ["Charges from +1 to −1 were calculated, in a supercell of 112 atoms whose images lie 11.4 Å apart. There, at one mean-value k-point, away from Γ, VASP relaxed nine defect structures with PBEsol, and then, with r²SCAN, the best at each charge that the defect held. A relaxation stops, often at its first step in the second functional, once it is predicted to gain under 4 meV more in the first or 8 meV in the second, and that gain is counted. One that runs out of steps may have up to 50 meV left. The size correction (after Kumagai and Oba) uses a static permittivity of 8.8 to 9.1 by axis.", "No charge more negative than −1 was calculated, so any level at which this Zn takes electrons into its own s shell is missing. Only the nearest neighbours are listed, so longer bonds may be left out. HSE06 often makes so wide a gap too narrow, by a few tenths of an eV or, in the widest, by over 2 eV, so levels may lie further from one edge or both than is given, and one just inside the true gap may be missed. The edges' error also passes into the formation energies of charged states, and of those with a shallow or localised carrier.", "The remaining notes are on the crystal's structure and ground state.", "The gap of a halide in r²SCAN is typically 25 to 35% too narrow, by our tests."], "caution": "Some of these results are doubtful; see the notes after them.", "structure": {"cell": {"a": 4.93, "b": 5.679, "c": 13.933}, "sites": [["Ba", "4a", 0.2243, 0.1561, 0.1586], ["Ga", "4a", 0.1802, 0.1428, 0.4152], ["F", "4a", 0.0158, 0.8619, 0.002], ["F", "4a", 0.0356, 0.8945, 0.4846], ["F", "4a", 0.1189, 0.648, 0.1701], ["F", "4a", 0.1612, 0.0731, 0.8295], ["F", "4a", 0.1905, 0.6018, 0.8447]], "relaxed_in": "r²SCAN", "starting_structure": "a measured one from the Crystallography Open Database"}, "values": {"host_band_gap_eV": 8.54, "stable_charges": [0, -1], "further_charges_may_be_stable": true, "transition_levels": [{"charges": "0/-1", "above_valence_band_eV": 3.62, "below_conduction_band_eV": 4.92, "kind": "hole localised at the defect"}], "formation_energy_with_fermi_level_at_valence_band_top_eV": {"0": -0.21, "-1": 3.41}, "formation_energy_with_fermi_level_in_mid_gap_eV": -0.86, "growth_for_these_energies": {"favours_the_defect": "most", "chemical_potentials_from_elements_at_0_K_eV": {"Zn": -5.73, "Ga": -8.88}, "in_equilibrium_with": ["F₂ gas at 1000 K and 1 bar", "solid BaF₂ from the Materials Project", "solid Ba₆Zn₇F₂₆ from the Materials Project"]}, "unpaired_electrons": {"0": 1, "-1": 0}, "capture_of_a_carrier": {"charge_before": 0, "captures": "electron", "zero_phonon_line_eV": 4.92, "relaxation_energy_eV": 1.69, "mean_phonon_energy_meV": 59, "huang_rhys_factor": 28.8, "classical_barrier_to_nonradiative_capture_eV": 1.54, "emission_peak_if_radiative_eV": 3.23, "emission_width_at_300_K_eV": 0.82}}, "ground_state": {"method": "r²SCAN", "program": "our DFT code", "energy_above_hull_meV_per_atom": 0, "magnetic_order": "none"}, "notes_on_the_results": {"notes": ["Its formation energy is below zero at every Fermi level, so either the crystal takes up this defect in bulk, or a competing phase that would limit it isn't listed.", "Aligned by the mean electrostatic potential, HSE06's valence-band top lies 1.07 eV below r²SCAN's, and its conduction-band bottom 0.39 eV above r²SCAN's, whose gap is 7.08 eV with the supercell's settings. Unless it is said below, a deep level stays put while those edges move, so its depth changes by that edge's shift.", "At the level (0/−1) the hole is localised on a single Zn (one with 6 F neighbours). Its energy is taken from the orbital that it empties, in the distorted cell with that orbital filled, since r²SCAN would spread it out, and moves with the valence-band top from r²SCAN to HSE06. It isn't known whether the defect can turn positive, since no starting structure put a second hole into the first one's distortion.", "At a charge of −1, it has 6 F at 1.97 to 2.07 Å, where Ga had 6 F at 1.85 to 1.95 Å. At a charge of 0 the defect has the localised hole. 58% of its orbital is on one Zn, with 34% in all on three F nearby. The Zn's 6 bonds to F, of 1.97 to 2.07 Å, shorten by between 0.03 and 0.16 Å.", "At a charge of 0 the defect can capture an electron from the conduction-band bottom, which frees 4.92 eV. The atoms then move, by 3.4 amu^½ Å in mass-weighted distance, and give 1.69 eV to phonons, so the emission peaks at 3.23 eV. Of that relaxation, 0.53 eV is the correction for the cell's size, mostly for the ions' polarisation beyond it. The motion and its forces are only those within the cell. By the forces that set off that motion, the phonons' mean energy is 59 meV, and so the Huang–Rhys factor is 29. That makes the band 0.74 eV wide at half its height in the cold, and 0.82 eV at 300 K. The two states' parabolas cross 1.5 eV up, which is the classical barrier to capture without light. Any error in HSE06's gap passes into these energies. Stiff modes rule the phonons' mean energy, so the Huang–Rhys factor is a lower bound. The electron is taken from its band's edge, though by this method it first traps itself in this crystal, by 1.27 eV, which would lower the zero-phonon line by as much. In our tests in GaN, this method's emission peaks were 0.15 to 0.9 eV too low.", "These further numbers aren't settled. A state at a charge of +1 isn't counted, since this method can't put a further, loosely held hole on the same footing as the trapped first one. If it is counted, then by r²SCAN's own states, at +1, 0 and −1, without the trapped one, (+1/0) lies 0.80 eV above the valence-band top.", "By this method a hole also traps itself in the perfect crystal, by 1.90 eV, so no more than the rest of its depth binds it to the defect.", "F₂ is taken as no richer than at 1000 K and 1 bar, and all else is at 0 K. With the Fermi level less than 5.13 eV below the conduction-band bottom its energy is below zero, so it would form until it had pushed the Fermi level back.", "The remaining notes are on the crystal's structure and ground state.", "Learned potentials relaxed some other structures of this formula and put them higher, and DFT didn't calculate them, so one may still be lower."]}, "run_times": {"this_property": ["Our DFT code, r²SCAN single point (28 atoms, 24 k-points): 24 s on 4 vCPUs (AMD EPYC).", "Our DFT code, HSE06 single point with band energies (28 atoms, 18 k-points, bands at 1 k-point): 2.1 min on 16 vCPUs (AMD EPYC).", "Our DFT code, r²SCAN single point with band energies (28 atoms, 64 k-points, bands at 4 k-points): 36 s on 4 vCPUs (AMD EPYC).", "Our DFT code, r²SCAN DFPT Γ-point phonons, permittivity and Born charges with their ground state (28 atoms, 24 k-points, further k-points of its own for the field's response): 1.9 min on 16 vCPUs (AMD EPYC).", "pydefect, finite-size charge corrections, 16 runs: 2 to 4 s each on 4 vCPUs, summing to 42 s.", "Its runs, timed or not, include those on the perfect crystal, and any on an element, but not those behind its hull of competing phases."]}}